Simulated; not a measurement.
{"formula": "LaNiPdGe2", "space_group": "P4/nmm", "property": "optical response and colour of a metal", "method": {"name": "r²SCAN", "program": "dft", "known_error": "In our tests on 21 metals, its reflectance near 633 nm missed the measured one by 4 percentage points in the median, but by 19 to 28 in copper, TiN and AuAl₂, and in an earlier test by 38 in VN."}, "notes": ["The spectrum is that of independent particles, without local fields or spin–orbit coupling. The free electrons' damping isn't calculated, but taken as 0.1 eV. The transitions between bands are smeared by 0.1 eV, and their lifetimes, which would smooth peaks and dips, are left out.", "A reflectance is a flat surface's at normal incidence, and the colour is that of its mirror reflection in daylight. They and ε are means over polarisations. The film is free-standing and has that mean ε, and the sunlight is AM1.5G. The sphere is far smaller than the wavelength, and a value for a range is a mean over photon energy.", "r²SCAN misplaces the f levels of La, so the transitions from or to them are unreliable.", "The lowest plasmon is taken as the first energy at which ε₁ rises through zero with an ε₂ under 2, or under 5 if that zero is sharp. The strongest peak of energy loss can lie far higher. Over 8 eV ε₁ often grazes zero, so the plasmon can be many eV wide, and another zero could have counted. Its energy hasn't been tested against measurement."], "values": {"unscreened_plasma_energy_of_free_electrons_eV": 4.37, "least_unscreened_plasma_energy_over_polarisations_eV": 3.09, "polarisation_of_plasmon_and_onset": "across c", "lowest_plasmon_eV": 15.01, "interband_onset_eV": null, "reflectance_percent": {"450 nm": 38, "550 nm": 49, "633 nm": 47, "650 nm": 48}, "permittivity_at_633_nm": {"ε1": -0.14, "ε2": 12}, "interband_ε2": {"0.5 eV": 64, "0.75 eV": 43, "1 eV": 28, "1.25 eV": 24, "1.5 eV": 16, "2 eV": 13, "3 eV": 9.9, "5 eV": 7.9}, "plasmonic_quality_−ε1/ε2_at_633_nm": 0.01, "colour_CIELAB": {"L*": 75, "a*": -3, "b*": 10, "C*": 10}, "sunlight_absorbed_by_an_opaque_piece_percent": 43, "daylight_through_a_10_nm_film_percent": 34, "width_of_hyperbolic_range_eV": 0.0, "absorption_of_a_small_sphere_in_water_um2_per_um3": {"400 to 700 nm": 21, "700 to 1350 nm": 7.0}, "mean_interband_ε2_from_800_to_2500_nm": 32}, "structure": {"origin_choice": 2, "cell": {"a": 4.281, "c": 9.868}, "sites": [["La", "2c", 0.25, 0.25, 0.2596], ["Ni", "2c", 0.25, 0.25, 0.6151], ["Pd", "2a", 0.75, 0.25, 0], ["Ge", "2b", 0.75, 0.25, 0.5], ["Ge", "2c", 0.25, 0.25, 0.8574]], "relaxed_in": "r²SCAN", "starting_structure": "a guess, made by putting other elements into another crystal's structure, and relaxing or resizing it with learned potentials"}, "ground_state": {"method": "r²SCAN", "program": "dft", "energy_above_hull_meV_per_atom": 0, "magnetic_order": "none"}, "notes_on_the_results": {"notes": ["The free electrons' plasma energy is 4.37 eV (4.9 across c and 3.1 along c). The plasmon is given for light polarised across c, where the crystal conducts best. That polarisation's ε₁ first rises through zero at 1.89 eV, but with an ε₂ of 12 that is too damped to count as a plasmon. The lowest zero that is sharp, or has little loss, is the plasmon at 15.01 eV.", "Up to 8 eV, the mean ε₂ of the transitions between bands has a local peak of 12 at 4.1 eV. For light polarised across c, the ε₂ of the transitions between bands is already over 1 at 0.3 eV, the lowest energy that is looked at, so no onset is given. A clear window, in which it stays under 1 just above the plasmon, is looked for only where the plasmon lies under 5 eV.", "At 633 nm, by axis, ε is 1.7 + 13i across c and −3.7 + 11i along c. Depending on the polarisation, it reflects 44% across c and 52% along c, a contrast of 8 points.", "The absorption of a small sphere of it in water has no strong, clear peak between 0.5 and 5 eV, but rises to 62 μm² per μm³ by 5 eV. The sphere's plasmon needs ε₁ near −3.5 and a small ε₂.", "From 5.80 eV to 6.16 eV, ε₁ is negative for one polarisation and positive for another, and that is the widest of several such stretches. But to count as hyperbolic it has to be larger in size than ε₂ in both, and no such range is 0.05 eV wide. Within that stretch it comes nearest at 6.00 eV, where ε is −0.75 + 6.5i across c and 0.83 + 7.2i along c."]}, "run_times": {"this_property": ["r²SCAN single point with independent-particle optics (10 atoms, 294 k-points, 147-point k-mesh for the optics, 176 bands, k·p interpolation between the k-points): 2.0 min on 4 vCPUs (AMD EPYC)."]}}